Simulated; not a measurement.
{"formula": "CaZrO3", "space_group": "Pnma", "property": "point defect", "of": {"defect": "interstitial Zr"}, "method": {"name": "DD-RSH-CAM supercell at one k-point, with the atoms relaxed from where r²SCAN left them after a search in PBEsol, and corrected for its size, with r²SCAN's changes of energy in a larger supercell of 200 atoms", "program": "VASP 6.6.1, with our DFT code for the band gap and the permittivities, and pydefect 0.10.1 for the correction", "known_error": "This sort of defect wasn't checked systematically, but donors' levels deeper than 0.1 eV were 0.4 eV from measured ones on average, and anion vacancies' 0.2 eV; those tests had no larger supercell and no relaxation in the hybrid."}, "notes": ["Charges from +4 to 0 were calculated, in a supercell of 80 atoms whose images lie 11.2 Å apart. There, at one mean-value k-point, away from Γ, VASP relaxed 27 defect structures with PBEsol, and then, with r²SCAN, the best at each charge that the defect held. A relaxation stops, often at its first step in the second functional, once it is predicted to gain under 4 meV more in the first or 8 meV in the second, and that gain is counted. One that runs out of steps may have up to 50 meV left. The size correction (after Kumagai and Oba) uses a static permittivity of 29 to 53 by axis.", "Each charge's spin was chosen in PBEsol, at a k-point that splits degenerate levels, so a higher one may be the true one. Only its likeliest places were calculated, so a lower one may have been missed. Only the nearest neighbours are listed, so longer bonds may be left out.", "The remaining notes are on the crystal's structure and ground state.", "The gap in r²SCAN is typically 20 to 30% too narrow, by our tests."], "caution": "Some of these results are doubtful; see the notes after them.", "values": {"host_band_gap_eV": 7.02, "stable_charges": [4, 2, 1, 0], "further_charges_may_be_stable": true, "transition_levels": [{"charges": "+4/+2", "above_valence_band_eV": 5.36, "below_conduction_band_eV": 1.67}, {"charges": "+2/+1", "above_valence_band_eV": 5.51, "below_conduction_band_eV": 1.51}, {"charges": "+1/0", "above_valence_band_eV": 6.27, "below_conduction_band_eV": 0.75}]}, "structure": {"cell": {"a": 5.771, "b": 8.013, "c": 5.579}, "sites": [["Ca", "4c", 0.0516, 0.25, 0.4862], ["Zr", "4a", 0, 0, 0], ["O", "4c", 0.4583, 0.25, 0.6078], ["O", "8d", 0.2002, 0.5573, 0.6975]], "relaxed_in": "r²SCAN", "starting_structure": "a measured one from the Crystallography Open Database"}, "ground_state": {"method": "r²SCAN", "program": "our DFT code", "energy_above_hull_meV_per_atom": 0, "magnetic_order": "none"}, "notes_on_the_results": {"notes": ["VASP then relaxed the perfect cell and five of the defect's structures in DD-RSH-CAM, on the same lattice. The perfect cell's atoms moved by up to 0.03 Å, which gained 0.11 eV, and the defect's structures were given the same moves beforehand. The valence-band top is the perfect cell's highest level, moved by r²SCAN's step from its k-point to the true top. The gap of 7.02 eV is DD-RSH-CAM's by our DFT code on r²SCAN's structure, plus the 0.04 eV by which relaxing widened it at the cell's k-point. DD-RSH-CAM's share of exact exchange falls from 100% at short range to 24% at long range, which is the inverse of the crystal's electronic permittivity, and is half way between at 0.3 Å. Where a band edge is made of d levels whose shell isn't full, DD-RSH-CAM's gap can be far too wide: by 1 to 3 eV in the monoxides from MnO to NiO (Liu et al., 2020, J. Phys.: Condens. Matter 32, 015502). In our tests it is 0.7 eV too wide in TiO₂, whose shell is empty, and in LiCoO₂, whose cobalt has no moment, it is 6.5 eV where HSE06 gives 4.2.", "With r²SCAN, VASP also relaxed the states that are stable or nearly so in a larger supercell, of 200 atoms whose images lie 14.9 Å apart, and corrected them likewise. That changed their energies by −0.07 eV at +4, +0.23 eV at +3, +0.23 eV at +2, −0.05 eV at +1 and −0.03 eV at 0. DD-RSH-CAM wasn't run in that cell, and its energies at those charges are given the same changes. A still larger cell might move a level by up to as much again, either way.", "As the Fermi level rises through the gap, the defect's charge goes from +4 to +2, then +1, then 0. (+4/+2) lies 5.36 eV above the valence-band top and 1.67 eV below the conduction-band bottom. It takes more than one electron at once (negative U), and there the charge +3 lies 0.14 eV higher. (+2/+1) lies 5.51 eV above the valence-band top and 1.51 eV below the conduction-band bottom. (+1/0) lies 6.27 eV above the valence-band top and 0.75 eV below the conduction-band bottom. No negative state was found to be stable in the gap.", "Counting from the valence-band top, the study from r²SCAN's energies, in HSE06's gap of 5.6 eV, has (+4/+2) at 4.31 eV; (+2/+1) at 4.63 eV; (+1/0) at 5.16 eV. That puts (+4/+2) 1.33 eV, (+2/+1) 1.01 eV and (+1/0) 0.48 eV below HSE06's conduction-band bottom.", "At a charge of +4, it has 6 O at 1.93 to 2.22 Å, and one Ca atom has moved 0.9 Å away from it. At a charge of +2, it has 6 O at 2.06 to 2.34 Å, and one Ca atom has moved 1.4 Å away from it. At a charge of +1, with one unpaired electron and 72% of the atoms' spin on one Zr, it has 6 O at 2.16 to 2.38 Å and 1 Ca at 2.58 Å, and 2 Ca atoms have moved 0.8 Å off their sites. At a charge of 0, it has 6 O at 2.16 to 2.43 Å and 1 Ca at 2.59 Å, and 2 Ca atoms have moved 0.8 Å off their sites.", "The defect's own relaxation in DD-RSH-CAM gained 0.08 eV at +4, 0.07 eV at +3, 0.06 eV at +2, 0.07 eV at +1 and 0.07 eV at 0.", "The following capture's numbers are only for information, and aren't settled, since one of its two states isn't counted as stable. At a charge of +2 the defect can capture a hole from the valence-band top, which frees 5.21 eV. The atoms then move, by 1.4 amu^½ Å in mass-weighted distance, and give 0.86 eV to phonons, so the emission peaks at 4.35 eV. Of that relaxation, 0.39 eV is the correction for the cell's size, mostly for the ions' polarisation beyond it. The motion and its forces are only those within the cell. By the forces that set off that motion, the phonons' mean energy is 75 meV, and so the Huang–Rhys factor is 12. That makes the band 0.60 eV wide at half its height in the cold, and 0.63 eV at 300 K. The two states' parabolas cross 5.5 eV up, which is the classical barrier to capture without light. Any error in DD-RSH-CAM's gap passes into these energies. This capture is at the level (+3/+2), 5.21 eV above the valence-band top and 1.81 eV below the conduction-band bottom. That isn't among the levels above, since the state at a charge of +3 misses being stable by 0.14 eV where it comes nearest. In that state, with one unpaired electron and 59% of the atoms' spin on one Zr, it has 6 O at 2.04 to 2.26 Å, and one Ca atom has moved 1.5 Å away from it.", "Where Zr has a partly filled d or f shell, its levels are less sure, since its starting structures and spins are r²SCAN's, and a hybrid too can misplace such a shell. No run was made at a negative charge, since the search stops where PBEsol shows no level of the defect's own for more electrons, so such a state isn't ruled out.", "The remaining notes are on the crystal's structure and ground state.", "Learned potentials relaxed some other structures of this formula and put them higher, and DFT didn't calculate them, so one may still be lower."]}, "run_times": {"this_property": ["Our DFT code, r²SCAN DFPT permittivity and Born charges with their ground state (20 atoms, 36 k-points, further k-points of its own for the field's response): 13 s on 16 vCPUs (AMD EPYC).", "Our DFT code, RPA@r²SCAN dielectric matrix at one q-point with its ground state (20 atoms, 2 k-points, 1,076 empty bands, 150 eV screening cutoff): 20 s on 16 vCPUs (AMD EPYC).", "Our DFT code, DD-RSH-CAM single point (20 atoms, 24 k-points): 47 s on 16 vCPUs (AMD EPYC).", "Our DFT code, DD-RSH-CAM's screened stand-in single point with band energies (20 atoms, 24 k-points, bands at 5 k-points): 76 s on 16 vCPUs (AMD EPYC).", "Our DFT code, r²SCAN single point (20 atoms, 36 k-points): 9 s on 4 vCPUs (Intel Xeon 6975P-C).", "Our DFT code, HSE06 single point with band energies (20 atoms, 24 k-points, bands at 5 k-points): 79 s on 16 vCPUs (Intel Xeon).", "Our DFT code, r²SCAN single point with band energies (20 atoms, 90 k-points, bands at 4 k-points): 9 s on 4 vCPUs (AMD EPYC 9R45).", "Our DFT code, r²SCAN DFPT Γ-point phonons, permittivity and Born charges with their ground state (20 atoms, 36 k-points, further k-points of its own for the field's response): 32 s on 16 vCPUs (AMD EPYC).", "pydefect, finite-size charge corrections, 35 runs: 2 to 5 s each on 4 vCPUs, summing to 98 s.", "Its runs, timed or not, include those on the perfect crystal, and the semilocal search for the defect's structures."]}}